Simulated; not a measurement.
{"formula": "Li6Ru2O7", "space_group": "P-1", "property": "effective masses", "method": {"name": "r²SCAN without spin–orbit coupling or phonons, as the bare bands' conductivity masses, averaged over each edge's carriers at 300 K", "program": "The DFT code and BoltzTraP2 26.3.1", "known_error": "Our tests don't cover masses that fail their checks, or that are from a gap under 0.1 eV."}, "notes": ["Carrier masses, by BoltzTraP2 on the DFT code's bands in r²SCAN without spin–orbit coupling, whose gap is 0.05 eV. They are averaged over the carriers in all of a band edge's valleys at 300 K, with one relaxation time. Below, k is in the reciprocal axes of the conventional cell. The figures in these notes are only a guide, and aren't given as values.", "The remaining notes are on the crystal's structure and ground state.", "r²SCAN can choose the wrong magnetic order, or give one to a crystal that really has none."], "caution": "Some of these results are doubtful; see the notes after them.", "values": {"electron_mass_mₑ": null, "hole_mass_mₑ": null}, "structure": {"cell": {"a": 5.041, "b": 5.007, "c": 5.873, "alpha": 88.73, "beta": 72.63, "gamma": 79.23}, "sites": [["Li", "2i", 0.2676, 0.576, 0.4379], ["Li", "2i", 0.2852, 0.1307, 0.1728], ["Li", "2i", 0.3074, 0.14, 0.6804], ["Ru", "2i", 0.2349, 0.6326, 0.9357], ["O", "1a", 0, 0, 0], ["O", "2i", 0.0005, 0.5003, 0.2509], ["O", "2i", 0.467, 0.761, 0.6399], ["O", "2i", 0.4947, 0.7277, 0.1193]], "relaxed_in": "r²SCAN", "starting_structure": "a calculated one from the Open Quantum Materials Database"}, "ground_state": {"method": "r²SCAN", "program": "dft", "energy_above_hull_meV_per_atom": 23, "magnetic_order": "ferromagnetic", "kind_of_order_is_decided_in_this_method": false}, "notes_on_the_results": {"notes": ["Electrons, whose edge lies at the zone-boundary point k = (0, 0.5, 0): 1.22 mₑ at 21° from [1−10], 1.63 at 24° from [10−1] and 3.41 at 7° from [011], with a harmonic mean of 1.74. Their density-of-states mass, that of one band with both spins which would hold as many carriers as all their valleys do, is 1.12 mₑ. At the edge's own wavevector, the next band of its spin lies 0.75 eV higher. Among the states within 0.1 eV of the edge, that vertical distance falls to about 0.55 eV. The other spin's edge lies about 1.64 eV higher.", "Holes, whose edge lies at a point near k = (0.04, 0.2, 0.42): 2.24 mₑ at 18° from [101], 3.77 at 20° from [11−1] and 8.81 at 20° from the normal to the ac plane, with a harmonic mean of 3.63. Their density-of-states mass, that of one band with both spins which would hold as many carriers as all their valleys do, is 3.59 mₑ. At the edge's own wavevector, the next band of its spin lies 0.36 eV lower. Among the states within 0.1 eV of the edge, that vertical distance falls to about 0.13 eV. The other spin's edge lies about 0.31 eV lower.", "With a gap under 0.1 eV the masses are unsure, since a slight error in the levels could close it, or change a light mass greatly.", "The remaining notes are on the crystal's structure and ground state.", "The magnetic order is undecided, since the lowest states are too close to rank with confidence.", "Without a U, the gap in r²SCAN of a compound with moments on an open d shell can be several times too narrow.", "The ground state leaves out spin–orbit coupling, which is strong on Ru, and can change or remove the moments, and with them the order and any gap."]}, "run_times": {"this_property": ["r²SCAN single point with band energies, 6 runs (15 atoms, 700 k-points, spin-polarised): from 40 s (bands at 1 k-point) to 98 s (bands at 320 k-points) on 16 vCPUs (Intel Xeon), summing to 6.1 min.", "BoltzTraP2, band interpolation and Boltzmann transport (15 atoms, 5 bands, 568 irreducible k-points): 13 s on 4 vCPUs (Intel Xeon).", "Together these used 98 vCPU-minutes."]}}